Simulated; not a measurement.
{"series": "Pt(MeCp)(CH3)* → Pt(CH3)* + (MeCp)* (MeCp is methylcyclopentadienyl, C6H7), on the clean faces of conductors", "what_changes": "the face", "about": "These values are gathered from the members' own records, and the series may have further members that aren't given here. A pair of members is compared in the methods that have both. The methods disagree on it if two put it in opposite orders, each by more than any stated margin, and it's otherwise too close to tell if one is within that margin. Signs are counted likewise. A percentage is null where the mean size is within the margin. Agreement between methods doesn't show that they're right.", "quantities": [{"quantity": "the reaction's energy, in eV", "methods_and_checks": ["Plane-wave PAW DFT. rev-vdW-DF2 made the structures and vibrations, from starts that learned potentials proposed, and r²SCAN+rVV10, optB88-vdW and RPBE are single points on those structures. optB88-vdW is close kin to rev-vdW-DF2, so their agreement shows little, and RPBE has no dispersion, so it binds large fragments too weakly. A star marks what is adsorbed. Each fragment is alone in its cell on a clean face, where a film that grows is crowded and rough. Energies are electronic, with no zero-point energy unless they say so. Against 9 binding energies of H, O and small molecules on Ru, Rh and Ir, derived from measurements, the mean absolute error was 0.33 eV (29% of the mean size) in rev-vdW-DF2, 0.49 (43%) in r²SCAN+rVV10, 0.33 (29%) in optB88-vdW and 0.29 (25%) in RPBE. In rev-vdW-DF2, all of them were too strong. RPBE's error is mostly that of NH₃ and two alkanes, which it binds too weakly or not at all. In rev-vdW-DF2, 7 differences between them of over 0.2 eV (0.61 on average) were 25% off, and 100% had the right sign. So rev-vdW-DF2 missed our pass mark (0.2 eV and 25%, with differences under 50% off and 85% right in sign). Trends between faces are barely tested. No measured case had a halogen, a precursor or a large ligand, or was on Mo or a compound. In all 26 whole reactions that were checked against tabulated enthalpies (of metal halides, carbonyls and RuO₄), all four methods put the way from the gaseous precursor to the film too far uphill, by a mean 1.6 to 1.9 eV a molecule (47% to 57% of the mean size). Their spread doesn't show this error, and how it's shared among the steps is unknown."], "members": [{"member": "Pt(111)", "note": "Pt(MeCp)(CH3)* has a ring that lies on the slab, and holds its Pt by only one carbon, so it's well on the way to splitting.", "rev-vdW-DF2": -0.12, "r²SCAN+rVV10": -0.19, "optB88-vdW": -0.07, "RPBE": -0.19}, {"member": "PtSi(011)", "rev-vdW-DF2": -0.31, "r²SCAN+rVV10": -0.44, "optB88-vdW": -0.25, "RPBE": -0.61}], "agreement": {"margin": 0.05, "all methods but RPBE": {"on_each_member's_sign": {"agree": 2, "disagree": 0}, "on_each_pair's_order": {"agree": 1, "disagree": 0}}, "all methods": {"on_each_member's_sign": {"agree": 2, "disagree": 0}, "on_each_pair's_order": {"agree": 1, "disagree": 0}}, "r²SCAN+rVV10 against rev-vdW-DF2": {"on_each_member's_sign": {"agree": 2, "disagree": 0}, "on_each_pair's_order": {"agree": 1, "disagree": 0}, "mean_difference": -0.1, "mean_absolute_difference_as_percent_of_the_mean_size": 46.5, "mean_absolute_difference_in_changes_between_members_as_percent_of_their_mean_size": 31.6}, "optB88-vdW against rev-vdW-DF2": {"on_each_member's_sign": {"agree": 2, "disagree": 0}, "on_each_pair's_order": {"agree": 1, "disagree": 0}, "mean_difference": 0.055, "mean_absolute_difference_as_percent_of_the_mean_size": 25.6, "mean_absolute_difference_in_changes_between_members_as_percent_of_their_mean_size": 5.3}, "RPBE against rev-vdW-DF2": {"on_each_member's_sign": {"agree": 2, "disagree": 0}, "on_each_pair's_order": {"agree": 1, "disagree": 0}, "mean_difference": -0.185, "mean_absolute_difference_as_percent_of_the_mean_size": 86.0, "mean_absolute_difference_in_changes_between_members_as_percent_of_their_mean_size": 121.1}}}, {"quantity": "the barrier, as the rise from the reactants to the highest of them, the top and the products, in eV", "methods_and_checks": ["Plane-wave PAW DFT. rev-vdW-DF2 made the structures and vibrations, from starts that learned potentials proposed, and r²SCAN+rVV10, optB88-vdW and RPBE are single points on those structures. optB88-vdW is close kin to rev-vdW-DF2, so their agreement shows little, and RPBE has no dispersion, so it binds large fragments too weakly. A star marks what is adsorbed. Each fragment is alone in its cell on a clean face, where a film that grows is crowded and rough. Energies are electronic, with no zero-point energy unless they say so. Against 15 barriers of small molecules on Ru, Rh, Ir and NiAl, derived from measurements (three are those of functionals that match molecular beams, one of them RPBE), the mean absolute error was 0.41 eV (46% of the mean size) in rev-vdW-DF2, 0.50 (55%) in r²SCAN+rVV10, 0.35 (39%) in optB88-vdW and 0.16 (18%) in RPBE. On average rev-vdW-DF2 put the 7 from the gas 0.56 eV (77%) too low, the 5 splittings on the surface 0.29 eV (31%) too low and the 3 recombinations 0.28 eV (22%) too high. In rev-vdW-DF2, 29 differences between them of over 0.2 eV (0.87 on average) were 58% off, and 86% had the right sign. So rev-vdW-DF2 missed our pass mark (0.2 eV and 25%, with differences under 50% off and 85% right in sign). RPBE met it. Trends between faces are barely tested. No measured case had a halogen, a precursor or a large ligand, or was on Mo or a silicide. In all 26 whole reactions that were checked against tabulated enthalpies (of metal halides, carbonyls and RuO₄), all four methods put the way from the gaseous precursor to the film too far uphill, by a mean 1.6 to 1.9 eV a molecule (47% to 57% of the mean size). Their spread doesn't show this error, and how it's shared among the steps is unknown."], "members": [{"member": "Pt(111)", "note": "Pt(MeCp)(CH3)* has a ring that lies on the slab, and holds its Pt by only one carbon, so it's well on the way to splitting.", "rev-vdW-DF2": 0.5, "r²SCAN+rVV10": 0.51, "optB88-vdW": 0.52, "RPBE": 0.57}, {"member": "PtSi(011)", "note": "On a rigid slab the saddle has no imaginary mode, so its lowest one is left out of the rates.", "rev-vdW-DF2": 0.15, "r²SCAN+rVV10": 0.16, "optB88-vdW": 0.09, "RPBE": 0.17}], "agreement": {"margin": 0.05, "all methods but RPBE": {"on_each_member's_sign": {"agree": 2, "disagree": 0}, "on_each_pair's_order": {"agree": 1, "disagree": 0}}, "all methods": {"on_each_member's_sign": {"agree": 2, "disagree": 0}, "on_each_pair's_order": {"agree": 1, "disagree": 0}}, "r²SCAN+rVV10 against rev-vdW-DF2": {"on_each_member's_sign": {"agree": 2, "disagree": 0}, "on_each_pair's_order": {"agree": 1, "disagree": 0}, "mean_difference": 0.01, "mean_absolute_difference_as_percent_of_the_mean_size": 3.1, "mean_absolute_difference_in_changes_between_members_as_percent_of_their_mean_size": 0.0}, "optB88-vdW against rev-vdW-DF2": {"on_each_member's_sign": {"agree": 2, "disagree": 0}, "on_each_pair's_order": {"agree": 1, "disagree": 0}, "mean_difference": -0.02, "mean_absolute_difference_as_percent_of_the_mean_size": 12.3, "mean_absolute_difference_in_changes_between_members_as_percent_of_their_mean_size": 22.9}, "RPBE against rev-vdW-DF2": {"on_each_member's_sign": {"agree": 2, "disagree": 0}, "on_each_pair's_order": {"agree": 1, "disagree": 0}, "mean_difference": 0.045, "mean_absolute_difference_as_percent_of_the_mean_size": 13.8, "mean_absolute_difference_in_changes_between_members_as_percent_of_their_mean_size": 14.3}}}]}